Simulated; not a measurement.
{"formula": "C10H6N4O5Zn", "space_group": "P-1", "property": "electric field gradients and quadrupole couplings", "method": {"name": "r²SCAN+rVV10", "program": "dft", "known_error": "In our tests on 74 crystals, 83 quadrupole couplings of various elements lay typically 10% from the measured ones, and within 25% four times in five, though small ones can be far off."}, "notes": ["The gradients are for atoms at rest. Vzz is the tensor's principal value of largest size. A coupling is the size of eQVzz/h, for the isotope's tabulated quadrupole moment Q (Stone, IAEA, INDC(NDS)-0833, 2021). A site's number counts its element's sites in the structure's order.", "Our tests had no ²H, and no ¹⁴N in a molecule. Where water or a CH₃, NH₃ or NH₄ group turns, a measured coupling is an average, and can be far smaller.", "The remaining notes are on the crystal's structure and ground state.", "The gap in r²SCAN+rVV10 is typically 20 to 30% too narrow, by our tests."], "caution": "Some of these results are doubtful; see the notes after them.", "structure": {"cell": {"a": 7.126, "b": 7.85, "c": 9.744, "alpha": 111.59, "beta": 107.33, "gamma": 92.09}, "sites": [["Zn", "2i", 0.0492, 0.3473, 0.1054], ["C", "2i", 0.0339, 0.1191, 0.4295], ["C", "2i", 0.0771, 0.2435, 0.3587], ["C", "2i", 0.0887, 0.0523, 0.6612], ["C", "2i", 0.1228, 0.1719, 0.5926], ["C", "2i", 0.2234, 0.7403, 0.212], ["C", "2i", 0.2484, 0.3536, 0.6853], ["C", "2i", 0.3702, 0.8685, 0.3592], ["C", "2i", 0.3966, 0.8411, 0.4964], ["C", "2i", 0.4519, 0.0443, 0.2147], ["C", "2i", 0.4749, 0.027, 0.3626], ["O", "2i", -0.0031, 0.8101, 0.7926], ["O", "2i", 0.1076, 0.6124, 0.2111], ["O", "2i", 0.2724, 0.2931, 0.0242], ["O", "2i", 0.3363, 0.4205, 0.8305], ["O", "2i", 0.4504, 0.8286, 0.7974], ["N", "2i", 0.1915, 0.4055, 0.4443], ["N", "2i", 0.2001, 0.767, 0.082], ["N", "2i", 0.2681, 0.4532, 0.602], ["N", "2i", 0.3208, 0.9103, 0.0867], ["H", "2i", 0.1545, 0.0917, 0.7861], ["H", "2i", 0.303, 0.3509, 0.9549], ["H", "2i", 0.2989, 0.9128, -0.0209], ["H", "2i", 0.3135, 0.7186, 0.4902], ["H", "2i", 0.3454, 0.5856, 0.6637], ["H", "2i", 0.3962, 0.2723, 0.0892]], "relaxed_in": "r²SCAN+rVV10", "starting_structure": "a measured one from the Crystallography Open Database"}, "values": {"sites": {"Zn": {"Vzz_1e21_V_per_m2": -4.08, "asymmetry": 0.7, "isotope": "67Zn", "quadrupole_coupling_size_MHz": 12.0, "highest_NQR_line_MHz": 3.34}, "C1": {"Vzz_1e21_V_per_m2": 2.67, "asymmetry": 0.24}, "C2": {"Vzz_1e21_V_per_m2": 1.94, "asymmetry": 0.89}, "C3": {"Vzz_1e21_V_per_m2": 3.56, "asymmetry": 0.22}, "C4": {"Vzz_1e21_V_per_m2": 2.51, "asymmetry": 0.33}, "C5": {"Vzz_1e21_V_per_m2": 2.39, "asymmetry": 0.61}, "C6": {"Vzz_1e21_V_per_m2": 2.63, "asymmetry": 0.69}, "C7": {"Vzz_1e21_V_per_m2": 2.63, "asymmetry": 0.3}, "C8": {"Vzz_1e21_V_per_m2": 3.69, "asymmetry": 0.23}, "C9": {"Vzz_1e21_V_per_m2": 2.61, "asymmetry": 0.79}, "C10": {"Vzz_1e21_V_per_m2": 2.5, "asymmetry": 0.39}, "O1": {"Vzz_1e21_V_per_m2": 13.4, "asymmetry": 0.22, "isotope": "17O", "quadrupole_coupling_size_MHz": 8.29, "highest_NQR_line_MHz": 2.46}, "O2": {"Vzz_1e21_V_per_m2": 13.9, "asymmetry": 0.84, "isotope": "17O", "quadrupole_coupling_size_MHz": 8.59, "highest_NQR_line_MHz": 2.33}, "O3": {"Vzz_1e21_V_per_m2": -13.4, "asymmetry": 0.55, "isotope": "17O", "quadrupole_coupling_size_MHz": 8.3, "highest_NQR_line_MHz": 2.37}, "O4": {"Vzz_1e21_V_per_m2": -12.2, "asymmetry": 0.91, "isotope": "17O", "quadrupole_coupling_size_MHz": 7.53, "highest_NQR_line_MHz": 2.02}, "O5": {"Vzz_1e21_V_per_m2": -12.5, "asymmetry": 0.87, "isotope": "17O", "quadrupole_coupling_size_MHz": 7.76, "highest_NQR_line_MHz": 2.1}, "N1": {"Vzz_1e21_V_per_m2": 8.83, "asymmetry": 0.91, "Vzz_axis": "at 49° to its shortest bond (to C)", "isotope": "14N", "quadrupole_coupling_size_MHz": 4.36, "highest_NQR_line_MHz": 4.27}, "N2": {"Vzz_1e21_V_per_m2": 8.89, "asymmetry": 0.24, "Vzz_axis": "towards a neighbouring N", "isotope": "14N", "quadrupole_coupling_size_MHz": 4.39, "highest_NQR_line_MHz": 3.55}, "N3": {"Vzz_1e21_V_per_m2": -6.73, "asymmetry": 0.9, "Vzz_axis": "at 89° to the line to its nearest atom, an H", "isotope": "14N", "quadrupole_coupling_size_MHz": 3.32, "highest_NQR_line_MHz": 3.24}, "N4": {"Vzz_1e21_V_per_m2": -7.65, "asymmetry": 0.85, "Vzz_axis": "at 88° to the line to its nearest atom, an H", "isotope": "14N", "quadrupole_coupling_size_MHz": 3.78, "highest_NQR_line_MHz": 3.64}, "H1": {"Vzz_1e21_V_per_m2": 2.76, "asymmetry": 0.03, "isotope": "2H", "quadrupole_coupling_size_MHz": 0.191, "highest_NQR_line_MHz": 0.145}, "H2": {"Vzz_1e21_V_per_m2": 2.43, "asymmetry": 0.15, "isotope": "2H", "quadrupole_coupling_size_MHz": 0.168, "highest_NQR_line_MHz": 0.132}, "H3": {"Vzz_1e21_V_per_m2": 3.16, "asymmetry": 0.21, "isotope": "2H", "quadrupole_coupling_size_MHz": 0.218, "highest_NQR_line_MHz": 0.175}, "H4": {"Vzz_1e21_V_per_m2": 2.73, "asymmetry": 0.04, "isotope": "2H", "quadrupole_coupling_size_MHz": 0.189, "highest_NQR_line_MHz": 0.143}, "H5": {"Vzz_1e21_V_per_m2": 2.94, "asymmetry": 0.21, "isotope": "2H", "quadrupole_coupling_size_MHz": 0.203, "highest_NQR_line_MHz": 0.163}, "H6": {"Vzz_1e21_V_per_m2": 3.42, "asymmetry": 0.12, "isotope": "2H", "quadrupole_coupling_size_MHz": 0.237, "highest_NQR_line_MHz": 0.185}}}, "ground_state": {"method": "r²SCAN+rVV10", "program": "dft", "energy_above_hull_meV_per_atom": 207, "magnetic_order": "none"}, "notes_on_the_results": {"notes": ["By Löwdin's projections, N1's p orbital along the axis of Vzz holds 0.99 electrons, and the two across it 1.43 each on average; N2's p orbital along the axis of Vzz holds 1.02 electrons, and the two across it 1.47 each on average; N4's p orbital along the axis of Vzz holds 1.53 electrons, and the two across it 1.19 each on average. These counts move charge from anions to cations, so they compare only between sites with like neighbours, and to about 0.03 electron. In our tests such counts followed large changes of a gradient, but not always those of about 10%.", "Where the asymmetry is near 1, Vzz's sign and axis say little."]}, "run_times": {"this_property": ["r²SCAN+rVV10 single point with electric field gradients (52 atoms, 96 k-points): 29 s on 16 vCPUs (AMD EPYC).", "r²SCAN+rVV10 single point (52 atoms, 96 k-points): 45 s on 16 vCPUs (AMD EPYC).", "Together these used 20 vCPU-minutes."]}}